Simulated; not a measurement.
{"formula": "CrFeB", "space_group": "Fmmm", "property": "orbital make-up of the electronic states", "method": {"name": "r²SCAN, with Löwdin's projections of the states", "program": "our DFT code", "known_error": "In our tests on 61 crystals, our DFT code and VASP agreed within 0.05 eV on a centre and 1 point on a share nine times in ten, but another choice of orbitals often changes a share by 10 to 60% of itself, and typically moves a centre by 0.1 eV, or by 0.3 for an early metal's d and 0.7 for a metal's p."}, "notes": ["Our DFT code projects the states on free atoms' orbitals, made orthogonal by Löwdin's method, and our own script averages over energy, so counts and shares are approximate.", "A shell's centre is the mean energy of the middle 80% of its filled states, over all its element's atoms, and its marks are the means around their 10% and 90% points. Its count includes its share of the bonds, so a formally empty shell has one too.", "Energies are from the Fermi level, and states are counted down to −12 eV, or −17 for Cr 3d and B 2p. A shell may have gaps between its marks, so its centre is a mean and needn't be a level. Weight in a distant band can pull a mark far out, and the centre too.", "Densities of states are of both spins, and are converged to about 5%, except beside narrow peaks and in dips. Those at the Fermi level are averaged over about 0.1 eV, so beside a steep edge they take in its tail.", "The rest of the states lies in shells that aren't named, such as most elements' outer s, or in no orbital, as between the atoms. Most metals' empty p shells aren't projected on, so their neighbours' counts and shares take in part of that weight.", "The remaining notes are on the crystal's structure and ground state.", "r²SCAN puts the magnetic metals Cr, Fe and Co too low in energy beside many of their compounds, so one that has been made can seem unstable, most of all where that element is among its competing phases.", "r²SCAN can give a metal moments that are too large, or that the real one lacks, and can choose the wrong order."], "caution": "The crystal's structure or ground state is in some doubt; see the notes after the results.", "structure": {"cell": {"a": 4.192, "b": 7.218, "c": 7.336}, "sites": [["Cr", "8h", 0, 0.1676, 0], ["Fe", "8i", 0, 0, 0.3305], ["B", "8f", 0.25, 0.25, 0.25]], "relaxed_in": "r²SCAN", "starting_structure": "a calculated one from the Open Quantum Materials Database"}, "values": {"filled_shells": {"Cr 3d": {"electrons_per_atom": 5.1, "centre_eV": -2.43, "lower_mark_eV": -5.4, "upper_mark_eV": -0.5}, "Fe 3d": {"electrons_per_atom": 6.7, "centre_eV": -2.84, "lower_mark_eV": -5.1, "upper_mark_eV": -0.8}, "B 2p": {"electrons_per_atom": 2.7, "centre_eV": -4.7, "lower_mark_eV": -8.4, "upper_mark_eV": -1.9}}, "states_at_the_fermi_level_per_eV_per_atom": 0.45, "mean_states_per_eV_per_atom_in_ranges_from_the_fermi_level": {"−1.5 to 0 eV": 0.76, "−0.3 to 0 eV": 0.63, "0 to 0.3 eV": 0.48, "0 to 1.5 eV": 0.77}, "shares_at_the_fermi_level_percent": {"Cr 3d": 46, "Fe 3d": 42, "B 2p": 6, "the rest": 5}, "states_at_the_fermi_level_per_eV_per_atom_of_its_element": {"Cr 3d": 0.63, "Fe 3d": 0.58, "B 2p": 0.086}}, "ground_state": {"method": "r²SCAN", "program": "our DFT code", "energy_above_hull_meV_per_atom": 118, "magnetic_order": "antiferromagnetic", "kind_of_order_is_decided_in_this_method": false}, "notes_on_the_results": {"notes": ["Within 1.5 eV of the Fermi level the density of states, per eV and atom and averaged over about 0.1 eV, is highest (1.13) at the upper end of that range. Within 1.5 eV of the Fermi level it is lowest (0.44) at +0.05 eV.", "The remaining notes are on the crystal's structure and ground state.", "The magnetic order is undecided, since the lowest states are too close to rank with confidence."]}, "run_times": {"this_property": ["Our DFT code, r²SCAN single point with density of states (24 atoms, 300 k-points, 1,620-point k-mesh for the density of states, spin-polarised): 70 s on 16 vCPUs (AMD EPYC)."]}}